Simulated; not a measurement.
{"material": "amorphous La₀.₈Zn₀.₂O₁.₄ on GaN", "family": "amorphous insulators on GaN and silicon carbide", "design": {"channel": "GaN", "host": "La", "guest": "Zn", "share": 0.2, "nitrogen": 0}, "what": "one periodic stack of amorphous La₀.₈Zn₀.₂O₁.₄ and GaN(0001), with two interfaces", "formula": "Ga120La32Zn8H18N120O65", "method": "Quenched from the melt with the learned potential PET-MAD, and partly relaxed in r²SCAN with the channel's inner planes held. The barriers use this stack's line-up, HSE06 edges for the channel, and dielectric-dependent PBE0 edges for the vibrating glass. The channel is two mirrored halves, whose backs are capped with hydrogen and face each other across a gap.", "check_against_measurements": {"summary": "Barriers for holes were compared with 18 photoemission values from three groups, mostly of simple oxides on GaN. A change of insulator within one group's values was 0.63 eV off, against 1.03 eV for predicting no change, but among the metal oxides alone it was hardly better than predicting no change. Barriers for electrons failed the same check (1.6 eV off, no better than no change), and oxynitrides, the interface's own dipole and the other properties are unchecked.", "properties": {"barrier for holes": {"bar": "missed, with an error in a change of 0.63 eV, where 0.5 was allowed and predicting no change gives 1.03", "least_change_taken_as_resolved": "0.65 eV"}}, "failed": {"barrier for electrons": "an error in a change of 1.63 eV, against a bar of 0.50 and 1.60 for predicting no change"}}, "known_limit": "Against 12 measured cases on GaN and SiC, ten of this method's conduction edges were within about 0.8 eV, as often high as low. MgO's was about 3 eV too low, and that of an oxide of Al and Ti 1.5 eV too high. So a change in the barrier for electrons between insulators was no better than predicting none.", "caveats": ["By our own rule, a cell is partly crystallised if its cations' strongest Bragg peak is over half a perfect crystal's. Glassy ones have 0.15 to 0.4 of it, and some lie between.", "The hybrid's gaps of these glasses can miss those of real films by about 2 eV either way. Silica's is 9.9 eV against a measured 8.9 (Afanas'ev and Stesmans, 2000), and MgO's barriers on GaN are 2.3 eV for holes and 0.1 for electrons, against a measured 1.2 and 2.8 (Supardan and colleagues, 2019)."], "against_photoemission": "This very pair wasn't compared. In the check's La₂O₃ on GaN, the barrier for holes is 0.97 eV below one group's measured value. This design may miss by another amount.", "quench_ps": 13.8, "partly_crystallised": false, "strongest_bragg_peak_of_the_cations": 0.259, "barriers_ev": {"electrons": 1.324, "holes": 0.344}, "r2scan_gap_at_one_k_point_ev": 2.162, "largest_force_left_ev_angstrom": 0.056, "structure_from_learned_potential": {"lattice_angstrom": [[9.567, 5.524, 0.0], [-9.567, 5.524, 0.0], [0.0, 0.0, 46.98]], "sites_fractional": [["Ga", 0.9988, 0.4989, 0.5983], ["Ga", 0.1702, 0.8329, 0.5869], ["Ga", 0.9983, 0.0009, 0.5888], ["Ga", 0.1659, 0.336, 0.5981], ["Ga", 0.3345, 0.6676, 0.5972], ["Ga", 0.3171, 0.1528, 0.5987], ["Ga", 0.499, 0.4951, 0.598], ["Ga", 0.6642, 0.8286, 0.5984], ["Ga", 0.5001, 0.0052, 0.5949], ["Ga", 0.6623, 0.3319, 0.5986], ["Ga", 0.8287, 0.6653, 0.5995], ["Ga", 0.8345, 0.1696, 0.5997], ["N", 0.166, 0.6639, 0.5827], ["N", 0.3322, 0.001, 0.5808], ["N", 0.1633, 0.1687, 0.5826], ["N", 0.334, 0.5001, 0.5839], ["N", 0.5009, 0.8355, 0.5837], ["N", 0.4896, 0.3225, 0.585], ["N", 0.6648, 0.6636, 0.5837], ["N", 0.8297, 0.9987, 0.5843], ["N", 0.671, 0.1704, 0.5837], ["N", 0.8309, 0.5012, 0.5848], ["N", 0.9998, 0.8323, 0.5835], ["N", 0.9997, 0.3334, 0.5839], ["Ga", 0.1666, 0.6629, 0.5407], ["Ga", 0.3359, 0.003, 0.5398], ["Ga", 0.1691, 0.1697, 0.5409], ["Ga", 0.3339, 0.4998, 0.5423], ["Ga", 0.5001, 0.8332, 0.5421], ["Ga", 0.4992, 0.3322, 0.5429], ["Ga", 0.6659, 0.6659, 0.5423], ["Ga", 0.8298, 0.0003, 0.5415], ["Ga", 0.6685, 0.1685, 0.5422], ["Ga", 0.8327, 0.4997, 0.5429], ["Ga", 0.9974, 0.8311, 0.54], ["Ga", 0.9999, 0.3328, 0.5425], ["N", 0.0, 0.5, 0.5283], ["N", 0.1667, 0.8333, 0.5283], ["N", 0.0, 0.0, 0.5283], ["N", 0.1667, 0.3333, 0.5283], ["N", 0.3333, 0.6667, 0.5283], ["N", 0.3333, 0.1667, 0.5283], ["N", 0.5, 0.5, 0.5283], ["N", 0.6667, 0.8333, 0.5283], ["N", 0.5, 0.0, 0.5283], ["N", 0.6667, 0.3333, 0.5283], ["N", 0.8333, 0.6667, 0.5283], ["N", 0.8333, 0.1667, 0.5283], ["Ga", 0.0, 0.5, 0.4867], ["Ga", 0.1667, 0.8333, 0.4867], ["Ga", 0.0, 0.0, 0.4867], ["Ga", 0.1667, 0.3333, 0.4867], ["Ga", 0.3333, 0.6667, 0.4867], ["Ga", 0.3333, 0.1667, 0.4867], ["Ga", 0.5, 0.5, 0.4867], ["Ga", 0.6667, 0.8333, 0.4867], ["Ga", 0.5, 0.0, 0.4867], ["Ga", 0.6667, 0.3333, 0.4867], ["Ga", 0.8333, 0.6667, 0.4867], ["Ga", 0.8333, 0.1667, 0.4867], ["N", 0.1667, 0.6667, 0.473], ["N", 0.3333, 1.0, 0.473], ["N", 0.1667, 0.1667, 0.473], ["N", 0.3333, 0.5, 0.473], ["N", 0.5, 0.8333, 0.473], ["N", 0.5, 0.3333, 0.473], ["N", 0.6667, 0.6667, 0.473], ["N", 0.8333, 1.0, 0.473], ["N", 0.6667, 0.1667, 0.473], ["N", 0.8333, 0.5, 0.473], ["N", 0.0, 0.8333, 0.473], ["N", 1.0, 0.3333, 0.473], ["Ga", 0.1667, 0.6667, 0.4314], ["Ga", 0.3333, 1.0, 0.4314], ["Ga", 0.1667, 0.1667, 0.4314], ["Ga", 0.3333, 0.5, 0.4314], ["Ga", 0.5, 0.8333, 0.4314], ["Ga", 0.5, 0.3333, 0.4314], ["Ga", 0.6667, 0.6667, 0.4314], ["Ga", 0.8333, 1.0, 0.4314], ["Ga", 0.6667, 0.1667, 0.4314], ["Ga", 0.8333, 0.5, 0.4314], ["Ga", 0.0, 0.8333, 0.4314], ["Ga", 1.0, 0.3333, 0.4314], ["N", 0.0, 0.5, 0.4178], ["N", 0.1667, 0.8333, 0.4178], ["N", 0.0, 0.0, 0.4178], ["N", 0.1667, 0.3333, 0.4178], ["N", 0.3333, 0.6667, 0.4178], ["N", 0.3333, 0.1667, 0.4178], ["N", 0.5, 0.5, 0.4178], ["N", 0.6667, 0.8333, 0.4178], ["N", 0.5, 0.0, 0.4178], ["N", 0.6667, 0.3333, 0.4178], ["N", 0.8333, 0.6667, 0.4178], ["N", 0.8333, 0.1667, 0.4178], ["Ga", 0.0, 0.5, 0.3761], ["Ga", 0.1667, 0.8333, 0.3761], ["Ga", 0.0, 0.0, 0.3761], ["Ga", 0.1667, 0.3333, 0.3761], ["Ga", 0.3333, 0.6667, 0.3761], ["Ga", 0.3333, 0.1667, 0.3761], ["Ga", 0.5, 0.5, 0.3761], ["Ga", 0.6667, 0.8333, 0.3761], ["Ga", 0.5, 0.0, 0.3761], ["Ga", 0.6667, 0.3333, 0.3761], ["Ga", 0.8333, 0.6667, 0.3761], ["Ga", 0.8333, 0.1667, 0.3761], ["N", 0.1667, 0.6667, 0.3625], ["N", 0.3333, 1.0, 0.3625], ["N", 0.1667, 0.1667, 0.3625], ["N", 0.3333, 0.5, 0.3625], ["N", 0.5, 0.8333, 0.3625], ["N", 0.5, 0.3333, 0.3625], ["N", 0.6667, 0.6667, 0.3625], ["N", 0.8333, 1.0, 0.3625], ["N", 0.6667, 0.1667, 0.3625], ["N", 0.8333, 0.5, 0.3625], ["N", 0.0, 0.8333, 0.3625], ["N", 1.0, 0.3333, 0.3625], ["H", 0.3333, 1.0, 0.3408], ["H", 0.1667, 0.1667, 0.3408], ["H", 0.3333, 0.5, 0.3408], ["H", 0.5, 0.8333, 0.3408], ["H", 0.6667, 0.6667, 0.3408], ["H", 0.6667, 0.1667, 0.3408], ["H", 0.8333, 0.5, 0.3408], ["H", 0.0, 0.8333, 0.3408], ["H", 1.0, 0.3333, 0.3408], ["Ga", 0.0063, 0.4963, 0.0002], ["Ga", 0.176, 0.8282, 0.9989], ["Ga", 0.0021, 0.9996, 0.9991], ["Ga", 0.1724, 0.3295, 0.9995], ["Ga", 0.3316, 0.6555, 0.0032], ["Ga", 0.3355, 0.1575, 0.9981], ["Ga", 0.5036, 0.4951, 0.0015], ["Ga", 0.6704, 0.8278, 0.9998], ["Ga", 0.5034, 0.9941, 0.9998], ["Ga", 0.6635, 0.329, 0.0107], ["Ga", 0.8356, 0.6621, 0.9981], ["Ga", 0.8397, 0.166, 0.9987], ["N", 0.1666, 0.6613, 0.0148], ["N", 0.3385, 0.9951, 0.0136], ["N", 0.1707, 0.1612, 0.0131], ["N", 0.3367, 0.4917, 0.0151], ["N", 0.5029, 0.8273, 0.0139], ["N", 0.4956, 0.3248, 0.0155], ["N", 0.6724, 0.6638, 0.0137], ["N", 0.8335, 0.9977, 0.0129], ["N", 0.6709, 0.1637, 0.0134], ["N", 0.8354, 0.4965, 0.0133], ["N", 0.0041, 0.8299, 0.0114], ["N", 0.0043, 0.3295, 0.0136], ["Ga", 0.1668, 0.6669, 0.0558], ["Ga", 0.3337, 0.9996, 0.0549], ["Ga", 0.1673, 0.166, 0.0547], ["Ga", 0.3331, 0.4983, 0.056], ["Ga", 0.5007, 0.8325, 0.0554], ["Ga", 0.4961, 0.332, 0.0569], ["Ga", 0.6678, 0.6669, 0.0552], ["Ga", 0.8336, 0.9996, 0.0549], ["Ga", 0.6673, 0.1631, 0.0563], ["Ga", 0.8366, 0.503, 0.0562], ["Ga", 0.0012, 0.8336, 0.0541], ["Ga", 0.001, 0.3327, 0.0551], ["N", 0.0, 0.5, 0.0689], ["N", 0.1667, 0.8333, 0.0689], ["N", 0.0, 0.0, 0.0689], ["N", 0.1667, 0.3333, 0.0689], ["N", 0.3333, 0.6667, 0.0689], ["N", 0.3333, 0.1667, 0.0689], ["N", 0.5, 0.5, 0.0689], ["N", 0.6667, 0.8333, 0.0689], ["N", 0.5, 0.0, 0.0689], ["N", 0.6667, 0.3333, 0.0689], ["N", 0.8333, 0.6667, 0.0689], ["N", 0.8333, 0.1667, 0.0689], ["Ga", 0.0, 0.5, 0.1106], ["Ga", 0.1667, 0.8333, 0.1106], ["Ga", 0.0, 0.0, 0.1106], ["Ga", 0.1667, 0.3333, 0.1106], ["Ga", 0.3333, 0.6667, 0.1106], ["Ga", 0.3333, 0.1667, 0.1106], ["Ga", 0.5, 0.5, 0.1106], ["Ga", 0.6667, 0.8333, 0.1106], ["Ga", 0.5, 0.0, 0.1106], ["Ga", 0.6667, 0.3333, 0.1106], ["Ga", 0.8333, 0.6667, 0.1106], ["Ga", 0.8333, 0.1667, 0.1106], ["N", 0.1667, 0.6667, 0.1242], ["N", 0.3333, 1.0, 0.1242], ["N", 0.1667, 0.1667, 0.1242], ["N", 0.3333, 0.5, 0.1242], ["N", 0.5, 0.8333, 0.1242], ["N", 0.5, 0.3333, 0.1242], ["N", 0.6667, 0.6667, 0.1242], ["N", 0.8333, 1.0, 0.1242], ["N", 0.6667, 0.1667, 0.1242], ["N", 0.8333, 0.5, 0.1242], ["N", 0.0, 0.8333, 0.1242], ["N", 1.0, 0.3333, 0.1242], ["Ga", 0.1667, 0.6667, 0.1658], ["Ga", 0.3333, 1.0, 0.1658], ["Ga", 0.1667, 0.1667, 0.1658], ["Ga", 0.3333, 0.5, 0.1658], ["Ga", 0.5, 0.8333, 0.1658], ["Ga", 0.5, 0.3333, 0.1658], ["Ga", 0.6667, 0.6667, 0.1658], ["Ga", 0.8333, 1.0, 0.1658], ["Ga", 0.6667, 0.1667, 0.1658], ["Ga", 0.8333, 0.5, 0.1658], ["Ga", 0.0, 0.8333, 0.1658], ["Ga", 1.0, 0.3333, 0.1658], ["N", 0.0, 0.5, 0.1795], ["N", 0.1667, 0.8333, 0.1795], ["N", 0.0, 0.0, 0.1795], ["N", 0.1667, 0.3333, 0.1795], ["N", 0.3333, 0.6667, 0.1795], ["N", 0.3333, 0.1667, 0.1795], ["N", 0.5, 0.5, 0.1795], ["N", 0.6667, 0.8333, 0.1795], ["N", 0.5, 0.0, 0.1795], ["N", 0.6667, 0.3333, 0.1795], ["N", 0.8333, 0.6667, 0.1795], ["N", 0.8333, 0.1667, 0.1795], ["Ga", 0.0, 0.5, 0.2211], ["Ga", 0.1667, 0.8333, 0.2211], ["Ga", 0.0, 0.0, 0.2211], ["Ga", 0.1667, 0.3333, 0.2211], ["Ga", 0.3333, 0.6667, 0.2211], ["Ga", 0.3333, 0.1667, 0.2211], ["Ga", 0.5, 0.5, 0.2211], ["Ga", 0.6667, 0.8333, 0.2211], ["Ga", 0.5, 0.0, 0.2211], ["Ga", 0.6667, 0.3333, 0.2211], ["Ga", 0.8333, 0.6667, 0.2211], ["Ga", 0.8333, 0.1667, 0.2211], ["N", 0.1667, 0.6667, 0.2348], ["N", 0.3333, 1.0, 0.2348], ["N", 0.1667, 0.1667, 0.2348], ["N", 0.3333, 0.5, 0.2348], ["N", 0.5, 0.8333, 0.2348], ["N", 0.5, 0.3333, 0.2348], ["N", 0.6667, 0.6667, 0.2348], ["N", 0.8333, 1.0, 0.2348], ["N", 0.6667, 0.1667, 0.2348], ["N", 0.8333, 0.5, 0.2348], ["N", 0.0, 0.8333, 0.2348], ["N", 1.0, 0.3333, 0.2348], ["H", 0.3333, 1.0, 0.2565], ["H", 0.1667, 0.1667, 0.2565], ["H", 0.3333, 0.5, 0.2565], ["H", 0.5, 0.8333, 0.2565], ["H", 0.6667, 0.6667, 0.2565], ["H", 0.6667, 0.1667, 0.2565], ["H", 0.8333, 0.5, 0.2565], ["H", 0.0, 0.8333, 0.2565], ["H", 1.0, 0.3333, 0.2565], ["O", 0.2185, 0.9281, 0.7738], ["O", 0.684, 0.9017, 0.8773], ["La", 0.9041, 0.9342, 0.8593], ["La", 0.1733, 0.6005, 0.6768], ["O", 0.9168, 0.8737, 0.7969], ["La", 0.4058, 0.2021, 0.8521], ["O", 0.5329, 0.9867, 0.9613], ["O", 0.4436, 0.1886, 0.7181], ["O", 0.6949, 0.1785, 0.7755], ["O", 0.3578, 0.1698, 0.8999], ["O", 0.7711, 0.5429, 0.7844], ["Zn", 0.3425, 0.4947, 0.6505], ["O", 0.6486, 0.1549, 0.9113], ["O", 0.6542, 0.335, 0.6378], ["La", 0.831, 0.3584, 0.6676], ["O", 0.9938, 0.4916, 0.9612], ["O", 0.8977, 0.1173, 0.7142], ["O", 0.6805, 0.5499, 0.7135], ["O", 0.6624, 0.8271, 0.6372], ["O", 0.4387, 0.7925, 0.9121], ["La", 0.7794, 0.3529, 0.9434], ["La", 0.3882, 0.0052, 0.9249], ["O", 0.1746, 0.7917, 0.9026], ["La", 0.6155, 0.3677, 0.7451], ["La", 0.3649, 0.3425, 0.9308], ["O", 0.6258, 0.843, 0.7012], ["O", 0.6323, 0.9087, 0.8152], ["O", 0.5853, 0.5598, 0.9055], ["La", 0.7781, 0.5719, 0.8777], ["O", 0.0122, 0.4166, 0.7896], ["La", 0.0795, 0.6734, 0.7721], ["O", 0.9584, 0.612, 0.8354], ["O", 0.0419, 0.3656, 0.6887], ["O", 0.0117, 0.1388, 0.8322], ["O", 0.788, 0.1943, 0.8439], ["La", 0.074, 0.8419, 0.6577], ["La", 0.0106, 0.3438, 0.7384], ["O", 0.852, 0.1752, 0.6386], ["O", 0.9714, 0.6205, 0.6816], ["Zn", 0.6618, 0.641, 0.9433], ["La", 0.1762, 0.6016, 0.9281], ["O", 0.1833, 0.3294, 0.637], ["La", 0.4474, 0.9785, 0.7943], ["La", 0.4569, 0.1766, 0.6635], ["O", 0.437, 0.9014, 0.7426], ["O", 0.879, 0.4364, 0.9015], ["La", 0.9229, 0.9385, 0.7373], ["Zn", 0.6188, 0.9948, 0.8515], ["La", 0.1102, 0.3221, 0.8681], ["Zn", 0.022, 0.184, 0.9426], ["Zn", 0.8813, 0.7013, 0.814], ["Zn", 0.4786, 0.7915, 0.9522], ["La", 0.1654, 0.0816, 0.8004], ["La", 0.0124, 0.1614, 0.6683], ["La", 0.7296, 0.9994, 0.9226], ["O", 0.2677, 0.4624, 0.9035], ["La", 0.4343, 0.6872, 0.7325], ["O", 0.6617, 0.8079, 0.9593], ["La", 0.8458, 0.1009, 0.7979], ["O", 0.4265, 0.1762, 0.8019], ["O", 0.2439, 0.0787, 0.6346], ["O", 0.5067, 0.4945, 0.6374], ["O", 0.0146, 0.511, 0.6363], ["O", 0.8998, 0.7963, 0.8952], ["O", 0.3915, 0.585, 0.6876], ["O", 0.9717, 0.1344, 0.9024], ["O", 0.266, 0.7295, 0.8022], ["O", 0.1794, 0.5875, 0.7355], ["O", 0.6536, 0.3537, 0.8545], ["La", 0.5201, 0.8873, 0.6613], ["O", 0.1553, 0.973, 0.8431], ["O", 0.7213, 0.9021, 0.7595], ["O", 0.4346, 0.5768, 0.7755], ["O", 0.8463, 0.1857, 0.9589], ["O", 0.3587, 0.1527, 0.9597], ["O", 0.2943, 0.346, 0.8403], ["O", 0.1808, 0.3264, 0.9606], ["O", 0.4749, 0.0247, 0.6322], ["O", 0.5318, 0.4753, 0.9641], ["Zn", 0.7414, 0.2642, 0.8778], ["O", 0.8198, 0.3846, 0.7256], ["La", 0.6685, 0.0578, 0.7268], ["La", 0.1978, 0.7841, 0.8531], ["O", 0.3343, 0.6673, 0.6361], ["O", 0.9888, 0.007, 0.9599], ["O", 0.2799, 0.8606, 0.6811], ["O", 0.6218, 0.1231, 0.6833], ["La", 0.2689, 0.9574, 0.7251], ["La", 0.47, 0.6578, 0.8794], ["La", 0.7889, 0.3749, 0.8127], ["O", 0.2498, 0.5845, 0.8534], ["O", 0.0539, 0.9772, 0.6908], ["O", 0.0073, 0.7676, 0.7365], ["O", 0.8499, 0.7153, 0.6371], ["La", 0.6528, 0.7298, 0.7951], ["O", 0.7315, 0.695, 0.8413], ["Zn", 0.8779, 0.6008, 0.7163], ["O", 0.3221, 0.63, 0.9647], ["La", 0.2499, 0.5103, 0.8074], ["La", 0.0256, 0.8461, 0.9355], ["La", 0.6596, 0.6598, 0.6701], ["O", 0.1969, 0.823, 0.9601], ["O", 0.0397, 0.1468, 0.7658], ["O", 0.438, 0.9832, 0.848], ["O", 0.8336, 0.6489, 0.9581]]}, "structure_after_r2scan": {"lattice_angstrom": [[9.567, 5.524, 0.0], [-9.567, 5.524, 0.0], [0.0, 0.0, 46.98]], "sites_fractional": [["Ga", 0.9984, 0.5027, 0.5989], ["Ga", 0.1707, 0.8366, 0.5884], ["Ga", 0.9996, 0.0038, 0.5902], ["Ga", 0.1665, 0.3402, 0.5985], ["Ga", 0.3344, 0.6728, 0.5977], ["Ga", 0.3163, 0.1555, 0.5979], ["Ga", 0.4972, 0.4983, 0.5989], ["Ga", 0.6634, 0.8317, 0.5985], ["Ga", 0.4998, 0.0066, 0.5954], ["Ga", 0.6607, 0.334, 0.599], ["Ga", 0.8275, 0.6677, 0.5995], ["Ga", 0.8334, 0.1731, 0.5999], ["N", 0.1653, 0.6672, 0.5828], ["N", 0.3328, 0.0036, 0.5808], ["N", 0.1628, 0.1727, 0.5824], ["N", 0.3337, 0.5045, 0.584], ["N", 0.5007, 0.8382, 0.5833], ["N", 0.4889, 0.3264, 0.5851], ["N", 0.6632, 0.6658, 0.5838], ["N", 0.8308, 0.0021, 0.5845], ["N", 0.6697, 0.1729, 0.5837], ["N", 0.8296, 0.503, 0.5848], ["N", 0.9997, 0.8347, 0.5834], ["N", 0.9997, 0.3371, 0.5841], ["Ga", 0.1665, 0.6637, 0.5412], ["Ga", 0.3357, 0.0027, 0.5401], ["Ga", 0.1685, 0.17, 0.5411], ["Ga", 0.334, 0.5004, 0.5427], ["Ga", 0.5, 0.8336, 0.5423], ["Ga", 0.4991, 0.3329, 0.5432], ["Ga", 0.6655, 0.666, 0.5427], ["Ga", 0.8303, 0.0006, 0.542], ["Ga", 0.6682, 0.1688, 0.5425], ["Ga", 0.8325, 0.4999, 0.5432], ["Ga", 0.9977, 0.8315, 0.5406], ["Ga", 0.0, 0.3335, 0.5429], ["N", 0.0, 0.5, 0.5283], ["N", 0.1667, 0.8333, 0.5283], ["N", 0.0, 0.0, 0.5283], ["N", 0.1667, 0.3333, 0.5283], ["N", 0.3333, 0.6667, 0.5283], ["N", 0.3333, 0.1667, 0.5283], ["N", 0.5, 0.5, 0.5283], ["N", 0.6667, 0.8333, 0.5283], ["N", 0.5, 0.0, 0.5283], ["N", 0.6667, 0.3333, 0.5283], ["N", 0.8333, 0.6667, 0.5283], ["N", 0.8333, 0.1667, 0.5283], ["Ga", 0.0, 0.5, 0.4867], ["Ga", 0.1667, 0.8333, 0.4867], ["Ga", 0.0, 0.0, 0.4867], ["Ga", 0.1667, 0.3333, 0.4867], ["Ga", 0.3333, 0.6667, 0.4867], ["Ga", 0.3333, 0.1667, 0.4867], ["Ga", 0.5, 0.5, 0.4867], ["Ga", 0.6667, 0.8333, 0.4867], ["Ga", 0.5, 0.0, 0.4867], ["Ga", 0.6667, 0.3333, 0.4867], ["Ga", 0.8333, 0.6667, 0.4867], ["Ga", 0.8333, 0.1667, 0.4867], ["N", 0.1667, 0.6667, 0.473], ["N", 0.3333, 1.0, 0.473], ["N", 0.1667, 0.1667, 0.473], ["N", 0.3333, 0.5, 0.473], ["N", 0.5, 0.8333, 0.473], ["N", 0.5, 0.3333, 0.473], ["N", 0.6667, 0.6667, 0.473], ["N", 0.8333, 1.0, 0.473], ["N", 0.6667, 0.1667, 0.473], ["N", 0.8333, 0.5, 0.473], ["N", 0.0, 0.8333, 0.473], ["N", 1.0, 0.3333, 0.473], ["Ga", 0.1667, 0.6667, 0.4314], ["Ga", 0.3333, 1.0, 0.4314], ["Ga", 0.1667, 0.1667, 0.4314], ["Ga", 0.3333, 0.5, 0.4314], ["Ga", 0.5, 0.8333, 0.4314], ["Ga", 0.5, 0.3333, 0.4314], ["Ga", 0.6667, 0.6667, 0.4314], ["Ga", 0.8333, 1.0, 0.4314], ["Ga", 0.6667, 0.1667, 0.4314], ["Ga", 0.8333, 0.5, 0.4314], ["Ga", 0.0, 0.8333, 0.4314], ["Ga", 1.0, 0.3333, 0.4314], ["N", 0.0, 0.5, 0.4178], ["N", 0.1667, 0.8333, 0.4178], ["N", 0.0, 0.0, 0.4178], ["N", 0.1667, 0.3333, 0.4178], ["N", 0.3333, 0.6667, 0.4178], ["N", 0.3333, 0.1667, 0.4178], ["N", 0.5, 0.5, 0.4178], ["N", 0.6667, 0.8333, 0.4178], ["N", 0.5, 0.0, 0.4178], ["N", 0.6667, 0.3333, 0.4178], ["N", 0.8333, 0.6667, 0.4178], ["N", 0.8333, 0.1667, 0.4178], ["Ga", 0.0, 0.5, 0.3761], ["Ga", 0.1667, 0.8333, 0.3761], ["Ga", 0.0, 0.0, 0.3761], ["Ga", 0.1667, 0.3333, 0.3761], ["Ga", 0.3333, 0.6667, 0.3761], ["Ga", 0.3333, 0.1667, 0.3761], ["Ga", 0.5, 0.5, 0.3761], ["Ga", 0.6667, 0.8333, 0.3761], ["Ga", 0.5, 0.0, 0.3761], ["Ga", 0.6667, 0.3333, 0.3761], ["Ga", 0.8333, 0.6667, 0.3761], ["Ga", 0.8333, 0.1667, 0.3761], ["N", 0.1667, 0.6667, 0.3625], ["N", 0.3333, 1.0, 0.3625], ["N", 0.1667, 0.1667, 0.3625], ["N", 0.3333, 0.5, 0.3625], ["N", 0.5, 0.8333, 0.3625], ["N", 0.5, 0.3333, 0.3625], ["N", 0.6667, 0.6667, 0.3625], ["N", 0.8333, 1.0, 0.3625], ["N", 0.6667, 0.1667, 0.3625], ["N", 0.8333, 0.5, 0.3625], ["N", 0.0, 0.8333, 0.3625], ["N", 1.0, 0.3333, 0.3625], ["H", 0.3333, 1.0, 0.3408], ["H", 0.1667, 0.1667, 0.3408], ["H", 0.3333, 0.5, 0.3408], ["H", 0.5, 0.8333, 0.3408], ["H", 0.6667, 0.6667, 0.3408], ["H", 0.6667, 0.1667, 0.3408], ["H", 0.8333, 0.5, 0.3408], ["H", 0.0, 0.8333, 0.3408], ["H", 1.0, 0.3333, 0.3408], ["Ga", 0.0069, 0.4994, 0.9998], ["Ga", 0.1745, 0.8313, 0.9985], ["Ga", 0.0011, 0.0036, 0.9991], ["Ga", 0.171, 0.3315, 0.9997], ["Ga", 0.3309, 0.6581, 0.0024], ["Ga", 0.3342, 0.1609, 0.9979], ["Ga", 0.5038, 0.4974, 0.0013], ["Ga", 0.6694, 0.8317, 0.9993], ["Ga", 0.502, 0.9973, 0.9994], ["Ga", 0.663, 0.3311, 0.0101], ["Ga", 0.8344, 0.665, 0.9978], ["Ga", 0.8377, 0.1693, 0.9984], ["N", 0.1668, 0.6646, 0.0147], ["N", 0.3374, 0.9981, 0.0135], ["N", 0.17, 0.1638, 0.0135], ["N", 0.3367, 0.4946, 0.0148], ["N", 0.5018, 0.8301, 0.0137], ["N", 0.4954, 0.3273, 0.0155], ["N", 0.6718, 0.6673, 0.0136], ["N", 0.8326, 0.0011, 0.013], ["N", 0.6695, 0.1656, 0.0137], ["N", 0.8351, 0.499, 0.0132], ["N", 0.0027, 0.8327, 0.0115], ["N", 0.0034, 0.3323, 0.0137], ["Ga", 0.1668, 0.6673, 0.0555], ["Ga", 0.3335, 0.9999, 0.0546], ["Ga", 0.1672, 0.1663, 0.0546], ["Ga", 0.3331, 0.4987, 0.0556], ["Ga", 0.5005, 0.8329, 0.055], ["Ga", 0.496, 0.3321, 0.0566], ["Ga", 0.6679, 0.6675, 0.0549], ["Ga", 0.8334, 1.0, 0.0546], ["Ga", 0.6671, 0.1634, 0.0559], ["Ga", 0.8366, 0.5032, 0.0558], ["Ga", 0.001, 0.8339, 0.0538], ["Ga", 0.0008, 0.3331, 0.0548], ["N", 0.0, 0.5, 0.0689], ["N", 0.1667, 0.8333, 0.0689], ["N", 0.0, 0.0, 0.0689], ["N", 0.1667, 0.3333, 0.0689], ["N", 0.3333, 0.6667, 0.0689], ["N", 0.3333, 0.1667, 0.0689], ["N", 0.5, 0.5, 0.0689], ["N", 0.6667, 0.8333, 0.0689], ["N", 0.5, 0.0, 0.0689], ["N", 0.6667, 0.3333, 0.0689], ["N", 0.8333, 0.6667, 0.0689], ["N", 0.8333, 0.1667, 0.0689], ["Ga", 0.0, 0.5, 0.1106], ["Ga", 0.1667, 0.8333, 0.1106], ["Ga", 0.0, 0.0, 0.1106], ["Ga", 0.1667, 0.3333, 0.1106], ["Ga", 0.3333, 0.6667, 0.1106], ["Ga", 0.3333, 0.1667, 0.1106], ["Ga", 0.5, 0.5, 0.1106], ["Ga", 0.6667, 0.8333, 0.1106], ["Ga", 0.5, 0.0, 0.1106], ["Ga", 0.6667, 0.3333, 0.1106], ["Ga", 0.8333, 0.6667, 0.1106], ["Ga", 0.8333, 0.1667, 0.1106], ["N", 0.1667, 0.6667, 0.1242], ["N", 0.3333, 1.0, 0.1242], ["N", 0.1667, 0.1667, 0.1242], ["N", 0.3333, 0.5, 0.1242], ["N", 0.5, 0.8333, 0.1242], ["N", 0.5, 0.3333, 0.1242], ["N", 0.6667, 0.6667, 0.1242], ["N", 0.8333, 1.0, 0.1242], ["N", 0.6667, 0.1667, 0.1242], ["N", 0.8333, 0.5, 0.1242], ["N", 0.0, 0.8333, 0.1242], ["N", 1.0, 0.3333, 0.1242], ["Ga", 0.1667, 0.6667, 0.1658], ["Ga", 0.3333, 1.0, 0.1658], ["Ga", 0.1667, 0.1667, 0.1658], ["Ga", 0.3333, 0.5, 0.1658], ["Ga", 0.5, 0.8333, 0.1658], ["Ga", 0.5, 0.3333, 0.1658], ["Ga", 0.6667, 0.6667, 0.1658], ["Ga", 0.8333, 1.0, 0.1658], ["Ga", 0.6667, 0.1667, 0.1658], ["Ga", 0.8333, 0.5, 0.1658], ["Ga", 0.0, 0.8333, 0.1658], ["Ga", 1.0, 0.3333, 0.1658], ["N", 0.0, 0.5, 0.1795], ["N", 0.1667, 0.8333, 0.1795], ["N", 0.0, 0.0, 0.1795], ["N", 0.1667, 0.3333, 0.1795], ["N", 0.3333, 0.6667, 0.1795], ["N", 0.3333, 0.1667, 0.1795], ["N", 0.5, 0.5, 0.1795], ["N", 0.6667, 0.8333, 0.1795], ["N", 0.5, 0.0, 0.1795], ["N", 0.6667, 0.3333, 0.1795], ["N", 0.8333, 0.6667, 0.1795], ["N", 0.8333, 0.1667, 0.1795], ["Ga", 0.0, 0.5, 0.2211], ["Ga", 0.1667, 0.8333, 0.2211], ["Ga", 0.0, 0.0, 0.2211], ["Ga", 0.1667, 0.3333, 0.2211], ["Ga", 0.3333, 0.6667, 0.2211], ["Ga", 0.3333, 0.1667, 0.2211], ["Ga", 0.5, 0.5, 0.2211], ["Ga", 0.6667, 0.8333, 0.2211], ["Ga", 0.5, 0.0, 0.2211], ["Ga", 0.6667, 0.3333, 0.2211], ["Ga", 0.8333, 0.6667, 0.2211], ["Ga", 0.8333, 0.1667, 0.2211], ["N", 0.1667, 0.6667, 0.2348], ["N", 0.3333, 1.0, 0.2348], ["N", 0.1667, 0.1667, 0.2348], ["N", 0.3333, 0.5, 0.2348], ["N", 0.5, 0.8333, 0.2348], ["N", 0.5, 0.3333, 0.2348], ["N", 0.6667, 0.6667, 0.2348], ["N", 0.8333, 1.0, 0.2348], ["N", 0.6667, 0.1667, 0.2348], ["N", 0.8333, 0.5, 0.2348], ["N", 0.0, 0.8333, 0.2348], ["N", 1.0, 0.3333, 0.2348], ["H", 0.3333, 1.0, 0.2565], ["H", 0.1667, 0.1667, 0.2565], ["H", 0.3333, 0.5, 0.2565], ["H", 0.5, 0.8333, 0.2565], ["H", 0.6667, 0.6667, 0.2565], ["H", 0.6667, 0.1667, 0.2565], ["H", 0.8333, 0.5, 0.2565], ["H", 0.0, 0.8333, 0.2565], ["H", 1.0, 0.3333, 0.2565], ["O", 0.2041, 0.9468, 0.774], ["O", 0.676, 0.923, 0.8762], ["La", 0.9015, 0.9593, 0.8589], ["La", 0.1713, 0.6253, 0.6775], ["O", 0.8888, 0.8993, 0.8026], ["La", 0.3942, 0.2313, 0.8515], ["O", 0.5276, 0.9933, 0.961], ["O", 0.437, 0.205, 0.7183], ["O", 0.6793, 0.205, 0.777], ["O", 0.352, 0.1909, 0.8997], ["O", 0.7562, 0.564, 0.785], ["Zn", 0.3385, 0.5114, 0.6514], ["O", 0.645, 0.1744, 0.9113], ["O", 0.6475, 0.3395, 0.6379], ["La", 0.8263, 0.3748, 0.6685], ["O", 0.9973, 0.5018, 0.961], ["O", 0.8773, 0.1427, 0.7136], ["O", 0.6678, 0.5625, 0.7148], ["O", 0.6577, 0.8368, 0.6369], ["O", 0.4358, 0.8081, 0.9119], ["La", 0.7825, 0.3732, 0.9427], ["La", 0.3873, 0.0244, 0.9239], ["O", 0.176, 0.8202, 0.9027], ["La", 0.5977, 0.3877, 0.7477], ["La", 0.3591, 0.3579, 0.931], ["O", 0.6552, 0.8488, 0.7008], ["O", 0.6089, 0.9312, 0.8154], ["O", 0.5762, 0.5734, 0.9061], ["La", 0.7676, 0.5914, 0.878], ["O", 0.0022, 0.4416, 0.7897], ["La", 0.0678, 0.6951, 0.7722], ["O", 0.9448, 0.6379, 0.8359], ["O", 0.0442, 0.3917, 0.6894], ["O", 0.0146, 0.1756, 0.8317], ["O", 0.7801, 0.2155, 0.844], ["La", 0.0599, 0.8572, 0.6589], ["La", 0.0078, 0.3661, 0.7392], ["O", 0.846, 0.1848, 0.6386], ["O", 0.9596, 0.6323, 0.6825], ["Zn", 0.6581, 0.649, 0.9436], ["La", 0.1771, 0.6253, 0.9271], ["O", 0.183, 0.3399, 0.6373], ["La", 0.4331, 0.0039, 0.7951], ["La", 0.4466, 0.1752, 0.6635], ["O", 0.4274, 0.927, 0.7411], ["O", 0.8804, 0.4573, 0.901], ["La", 0.8782, 0.9439, 0.733], ["Zn", 0.6041, 0.0162, 0.8523], ["La", 0.0975, 0.3464, 0.8696], ["Zn", 0.014, 0.1922, 0.9426], ["Zn", 0.8555, 0.7164, 0.8148], ["Zn", 0.475, 0.7988, 0.9516], ["La", 0.1461, 0.0995, 0.7988], ["La", 0.0074, 0.1837, 0.6695], ["La", 0.7198, 0.0119, 0.9217], ["O", 0.2596, 0.4793, 0.9047], ["La", 0.4352, 0.7168, 0.734], ["O", 0.6594, 0.8164, 0.9592], ["La", 0.8324, 0.1188, 0.7991], ["O", 0.4073, 0.2031, 0.8009], ["O", 0.2352, 0.0754, 0.6328], ["O", 0.4981, 0.5008, 0.6381], ["O", 0.0098, 0.5244, 0.6368], ["O", 0.8972, 0.8182, 0.8946], ["O", 0.3923, 0.6161, 0.6876], ["O", 0.9633, 0.15, 0.9024], ["O", 0.2536, 0.7524, 0.8033], ["O", 0.1751, 0.6149, 0.7358], ["O", 0.6439, 0.3731, 0.8551], ["La", 0.5281, 0.8995, 0.6635], ["O", 0.1447, 0.0012, 0.8424], ["O", 0.6871, 0.9123, 0.7596], ["O", 0.4178, 0.5955, 0.7759], ["O", 0.8416, 0.1938, 0.9592], ["O", 0.356, 0.1627, 0.9596], ["O", 0.3024, 0.3976, 0.8443], ["O", 0.1762, 0.3273, 0.9612], ["O", 0.4741, 0.024, 0.6325], ["O", 0.5352, 0.4787, 0.9642], ["Zn", 0.7333, 0.2848, 0.8776], ["O", 0.8061, 0.3968, 0.7263], ["La", 0.6563, 0.1008, 0.7294], ["La", 0.1861, 0.8088, 0.853], ["O", 0.3316, 0.6811, 0.6363], ["O", 0.988, 0.0161, 0.9603], ["O", 0.2707, 0.8866, 0.6809], ["O", 0.6149, 0.1352, 0.6833], ["La", 0.2515, 0.9768, 0.7255], ["La", 0.4593, 0.6658, 0.8784], ["La", 0.7823, 0.3993, 0.8133], ["O", 0.2315, 0.6102, 0.8559], ["O", 0.0405, 1.0, 0.6904], ["O", 0.9861, 0.7861, 0.7367], ["O", 0.8445, 0.7237, 0.6364], ["La", 0.63, 0.7504, 0.7977], ["O", 0.7039, 0.7047, 0.8432], ["Zn", 0.8654, 0.6102, 0.7177], ["O", 0.3206, 0.6351, 0.9642], ["La", 0.2357, 0.5325, 0.8093], ["La", 0.0206, 0.8567, 0.9351], ["La", 0.6537, 0.6671, 0.6714], ["O", 0.192, 0.8294, 0.9599], ["O", 0.0141, 0.1611, 0.765], ["O", 0.4273, 0.0135, 0.8483], ["O", 0.8314, 0.6545, 0.9578]]}, "definitions": "The barrier for holes is the channel's valence edge less the insulator's, and that for electrons is the insulator's conduction edge less the channel's. By our own rule, the glass's valence edge passes over one filled level for every 20 anions, which in oxides usually puts it 0.2 to 0.7 eV under the highest, and with nitrogen can put it further. Its conduction edge passes over up to as many empty levels that are spread over fewer than ten atoms.", "run_times": ["r²SCAN and HSE06 on the channel's crystal (4 atoms): 11 s on 16 vCPUs (Intel Xeon).", "melt, quench and vibrations of the glass with PET-MAD, 6 runs (96 atoms): 1,725 to 1,817 s each on 4 vCPUs (AMD EPYC).", "r²SCAN relaxation of the glass in the DFT code, 6 runs (96 atoms): 185 to 885 s each on 16 vCPUs (AMD EPYC).", "levels of the glass in the DFT code, once with HSE06 and twice with dielectric-dependent PBE0, 6 runs (96 atoms): 302 to 584 s each on 16 vCPUs (AMD EPYC, Intel Xeon).", "melt and quench of the insulator on the channel with PET-MAD, 10 runs (273 atoms): 921 to 1,652 s each on 16 vCPUs (AMD EPYC, Intel Xeon).", "r²SCAN relaxation of the stack in the DFT code, 10 runs (363 atoms): 417 to 1,070 s each on 16 vCPUs (AMD EPYC, Intel Xeon)."]}